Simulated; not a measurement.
{"formula": "CsAtCl6", "space_group": "R-3m", "property": "band gap", "method": {"name": "HSE06, without phonons or spin–orbit coupling, but for the values that name the coupling", "program": "dft", "known_error": "We have no test against measurement on compounds of At, and in our tests on ten ionic halides to which it gave 4 to 6 eV, HSE06 was 1.1 to 2.6 eV narrower than the measured band gap."}, "notes": ["HSE06's band edges were sought on its k-mesh, at points where the ground state's bands lie at or near their edges, and where its own levels pointed to a narrower gap. So a place that symmetry doesn't fix is usually taken from those bands, and is only rough.", "The change that spin–orbit coupling makes to the gap is from HSE06 made self-consistent with it.", "Coordinates of k are in the reciprocal axes of the conventional cell.", "The remaining notes are on the crystal's structure and ground state.", "Nearly all the compounds of At from which the hull is built are copies of like elements' compounds, so a missing competing phase is likelier than usual.", "Spin–orbit coupling, left out unless a result names it, is strong in At. In our r²SCAN tests it raised four astatides' formation energies by 0.2 eV per At atom, lowered KAtF₄'s by as much, and narrowed the astatides' gaps by up to 0.9 eV."], "values": {"band_gap_eV": 3.46, "gap_type": "indirect", "valence_top_at": "near k = (0.01, 0.04, 0.78)", "conduction_bottom_at": "zone-boundary point k = (0.5, 0, 0.5)", "least_direct_gap_eV": 3.5, "least_direct_gap_at": "near k = (0.01, 0.04, 0.78)", "band_gap_with_spin_orbit_eV": 1.98, "gap_type_with_spin_orbit": "direct, or nearly so", "least_direct_gap_with_spin_orbit_eV": 1.98}, "structure": {"cell": {"a": 9.91, "c": 8.994}, "sites": [["Cs", "3a", 0, 0, 0], ["At", "3b", 0, 0, 0.5], ["Cl", "18h", 0.1194, 0.8806, 0.6679]], "relaxed_in": "r²SCAN+rVV10", "starting_structure": "a guess, made by putting other elements into another crystal's structure, with its cell estimated from like compounds, by learned potentials and a fit to DFT's volumes"}, "ground_state": {"method": "r²SCAN+rVV10", "program": "dft", "energy_above_hull_meV_per_atom": 0, "band_gap_eV": 2.86, "band_gap_with_spin_orbit_eV": 1.53, "magnetic_order": "none"}, "run_times": {"this_property": ["HSE06 single point with band energies, 2 runs (8 atoms): 14 s (54 k-points, bands at 4 k-points) and 20 s (3×3×3 k-mesh, bands at 3 k-points) on 16 vCPUs.", "HSE06+SOC single point with band energies (8 atoms, 3×3×3 k-mesh, bands at 3 k-points): 3.3 min on 16 vCPUs (Intel Xeon).", "Together these used 62 vCPU-minutes."]}}